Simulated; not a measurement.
{"formula": "TiV3O8", "space_group": "P1", "property": "effective masses", "method": {"name": "r²SCAN+U without spin–orbit coupling or phonons, as the bare bands' conductivity masses, averaged over each edge's carriers at 300 K", "program": "The DFT code and BoltzTraP2 26.3.1"}, "notes": ["A carrier's mass is the harmonic mean over directions.", "The distance to the next band is the least at one k-point, among the states within 0.1 eV of the edge.", "A density-of-states mass is that of one band with both spins which would hold as many carriers.", "The moments are held in their order, which a real crystal may have lost at 300 K. Another order, even of nearly the same energy, can halve or double a heavy mass.", "Values are capped at 50 mₑ. A heavier mass is only rough, and the interpolation's noise can make it far too light.", "These masses can depend strongly on the U, and with the same U two codes differed by a quarter in one of our tests. Real carriers in such a crystal may hop as small polarons, which are left out.", "Coordinates of k are in the reciprocal axes of the conventional cell.", "The remaining notes are on the crystal's structure and ground state.", "r²SCAN+U can choose the wrong magnetic order, or give one to a crystal that really has none.", "A U can give moments to a compound with one d electron that really has none, as it does the metal SrVO₃, and VO₂, whose ions really pair."], "caution": "Some of these results are doubtful; see the notes after them.", "structure": {"cell": {"a": 3.708, "b": 7.651, "c": 10.271, "alpha": 90.72, "beta": 100.06, "gamma": 103.81}, "sites": [["Ti", "1a", 0, 0, 0], ["Ti", "1a", -0.0015, 0.4998, 0.5003], ["V", "1a", 0.0354, 0.3784, 0.7957], ["V", "1a", 0.1235, 0.878, 0.2957], ["V", "1a", 0.3405, 0.7727, 0.8102], ["V", "1a", 0.3392, 0.2729, 0.31], ["V", "1a", 0.3722, 0.1547, 0.6088], ["V", "1a", 0.3836, 0.6549, 0.1086], ["O", "1a", 0.0543, 0.1969, 0.9171], ["O", "1a", 0.0499, 0.6966, 0.4172], ["O", "1a", 0.1272, 0.5871, 0.6799], ["O", "1a", 0.1321, 0.0873, 0.1796], ["O", "1a", 0.2432, 0.5708, 0.9224], ["O", "1a", 0.252, 0.0705, 0.4232], ["O", "1a", 0.3197, 0.9646, 0.6852], ["O", "1a", 0.3221, 0.4645, 0.1849], ["O", "1a", 0.4542, 0.9201, 0.9859], ["O", "1a", 0.4509, 0.4199, 0.486], ["O", "1a", 0.5405, 0.3415, 0.7623], ["O", "1a", 0.5519, 0.8409, 0.2621], ["O", "1a", 0.8228, 0.312, 0.332], ["O", "1a", 0.8235, 0.812, 0.8318], ["O", "1a", 0.917, 0.2351, 0.6142], ["O", "1a", 0.9256, 0.7352, 0.1139]], "relaxed_in": "r²SCAN+U (U = 1.4 eV on Ti and 1 eV on V)", "starting_structure": "a calculated one from the Materials Project"}, "values": {"electron_mass_mₑ": 4.3, "electron_masses_by_direction_mₑ": {"at 12° from a": 2.3, "at 7° from b": 4.1, "at 7° from the normal to the ab plane": 37}, "electron_density_of_states_mass_mₑ": 2.8, "effective_density_of_conduction_states_at_300_K_per_cm3": 1.2e+20, "conduction_bottom_at": "zone-boundary point k = (0, 0.5, −0.5)", "distance_to_the_next_conduction_band_of_its_spin_eV": 0.02, "distance_to_the_conduction_bottom_of_the_other_spin_eV": 0.84, "hole_mass_mₑ": 3.0, "hole_masses_by_direction_mₑ": {"at 6° from [111]": 1.8, "at 7° from a": 2.2, "at 17° from [01−1]": "over 50"}, "hole_density_of_states_mass_mₑ": 3.3, "effective_density_of_valence_states_at_300_K_per_cm3": 1.5e+20, "valence_top_at": "zone-boundary point k = (0.5, 0, −0.5)", "distance_to_the_next_valence_band_of_its_spin_eV": 0.05, "distance_to_the_valence_top_of_the_other_spin_eV": 2.18}, "ground_state": {"method": "r²SCAN+U", "program": "dft", "energy_above_hull_meV_per_atom": 23, "magnetic_order": "ferromagnetic"}, "notes_on_the_results": {"notes": ["Holes, whose edge lies at the zone-boundary point k = (0.5, 0, −0.5): 1.81 mₑ at 6° from [111], 2.24 at 7° from a and 230 at 17° from [01−1], with a harmonic mean of 2.99. Their density-of-states mass, that of one band with both spins which would hold as many carriers as all their valleys do, is 3.28 mₑ. At the edge's own wavevector, the next band of its spin lies 0.17 eV lower. Among the states within 0.1 eV of the edge, that vertical distance falls to about 0.05 eV. The other spin's edge lies about 2.18 eV lower.", "HSE06 puts the valence top near k = (−0.49, 0.17, 0.31), so the holes' masses may differ from these.", "The gap of these bands, 0.37 eV, is well under HSE06's, 1.88, but HSE06 can overstate the gaps of such compounds, so either may be the nearer.", "The real crystal may be a metal, without these band edges."], "on_the_method": {"known_error": "We have no test on magnets or on bands as narrow as its electrons', whose masses depend strongly on the functional and the U, and whose real carriers often hop as small polarons."}}, "run_times": {"this_property": ["r²SCAN+U single point with band energies, 6 runs (24 atoms, 192 k-points, spin-polarised): from 77 s (bands at 1 k-point) to 3.0 min (bands at 320 k-points) on 16 vCPUs (AMD EPYC), summing to 14 min.", "BoltzTraP2, band interpolation and Boltzmann transport (24 atoms, 7 bands, 626 irreducible k-points): 9 s on 4 vCPUs (Intel Xeon).", "Together these used 3.7 vCPU-hours."]}}